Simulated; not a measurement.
{"formula": "K2EuI4", "space_group": "Pbam", "property": "electric field gradients and quadrupole couplings", "method": {"name": "r²SCAN+rVV10", "program": "dft", "known_error": "In our tests on 74 crystals, none a known magnet or with a U, 83 quadrupole couplings lay typically 10% from the measured ones, but small ones can be far off, and in four salts with nearly degenerate d orbitals Fe's Mössbauer splittings were mostly 1.6 to 3 times too large."}, "notes": ["The gradients are for atoms at rest. Vzz is the tensor's principal value of largest size. A coupling is the size of eQVzz/h, for the isotope's tabulated quadrupole moment Q (Stone, IAEA, INDC(NDS)-0833, 2021). A site's number counts its element's sites in the structure's order.", "Spin–orbit coupling is left out, which can move the gradients at and beside Eu and I. In our tests it moved some heavy elements' by next to nothing, and Bi's in Bi₂Se₃ by over half.", "We haven't compared a gradient at Eu with measurement, so the known error doesn't cover it.", "The gradients are those of the magnetic state, whose order, uneven filling of the orbitals or slight distortion can give a site a gradient or an asymmetry that the structure's symmetry forbids. Where it makes a site's atoms differ, the largest is given. An NQR line leaves out the hyperfine field of that order, which would split it.", "The remaining notes are on the crystal's structure and ground state.", "r²SCAN can make the volume of a compound of divalent Eu 5% too small.", "r²SCAN puts europium's filled 4f states too high, so the real gap may be much wider than r²SCAN's.", "With spin–orbit coupling a gap in r²SCAN+rVV10 is usually too narrow, so it needn't be nearer the real one than the gap without.", "r²SCAN+rVV10 can choose the wrong magnetic order, or give one to a crystal that really has none."], "caution": "The crystal's structure or ground state is in some doubt; see the notes after the results.", "values": {"sites": {"K": {"Vzz_1e21_V_per_m2": 0.84, "asymmetry": 0.76, "isotope": "39K", "quadrupole_coupling_size_MHz": 1.22, "highest_NQR_line_MHz": 0.669}, "Eu": {"Vzz_1e21_V_per_m2": -5.17, "asymmetry": 0.71, "isotope": "151Eu", "quadrupole_coupling_size_MHz": 113, "highest_NQR_line_MHz": 31.3}, "I1": {"Vzz_1e21_V_per_m2": -5.83, "asymmetry": 0.02, "Vzz_axis": "at 84° to its shortest bond (to Eu)", "isotope": "127I", "quadrupole_coupling_size_MHz": 97.1, "highest_NQR_line_MHz": 29.1}, "I2": {"Vzz_1e21_V_per_m2": 2.34, "asymmetry": 0.01, "Vzz_axis": "at 28° to its shortest bond (to Eu)", "isotope": "127I", "quadrupole_coupling_size_MHz": 38.9, "highest_NQR_line_MHz": 11.7}}}, "structure": {"cell": {"a": 8.736, "b": 14.356, "c": 4.85}, "sites": [["K", "4g", 0.0912, 0.3187, 0], ["Eu", "2b", 0, 0, 0.5], ["I", "4g", 0.24, 0.0484, 0], ["I", "4h", 0.1282, 0.7911, 0.5]], "relaxed_in": "r²SCAN+rVV10", "starting_structure": "a guess, made by putting other elements into another crystal's structure, and relaxing or resizing it with learned potentials"}, "ground_state": {"method": "r²SCAN+rVV10", "program": "dft", "energy_above_hull_meV_per_atom": 3, "magnetic_order": "ferromagnetic", "kind_of_order_is_decided_in_this_method": false}, "notes_on_the_results": {"notes": ["By Löwdin's projections, I1's p orbital along the axis of Vzz holds 1.87 electrons, and the two across it 1.81 each on average; I2's p orbital along the axis of Vzz holds 1.85 electrons, and the two across it 1.88 each on average. These counts move charge from anions to cations, so they compare only between sites with like neighbours, and to about 0.03 electron. In our tests an imbalance of under 0.2 electron followed the gradient poorly.", "The remaining notes are on the crystal's structure and ground state.", "The magnetic order is undecided, since the lowest states are too close to rank with confidence.", "The gap depends on the order: in r²SCAN+rVV10 and on the same k-points, another state, with opposed spins and no net moment, has a gap that is 0.07 eV wider."]}, "run_times": {"this_property": ["r²SCAN+rVV10 single point with electric field gradients (14 atoms, 80 k-points, spin-polarised): 26 s on 16 vCPUs (AMD EPYC).", "r²SCAN+rVV10 single point (14 atoms, 80 k-points, spin-polarised): 27 s on 16 vCPUs (AMD EPYC).", "Together these used 14 vCPU-minutes."]}}